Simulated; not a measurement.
{"property": "capture of carriers at a defect's level", "host": "α-Al₂O₃", "formula": "Al2O3", "space_group": "R-3c", "defect": "W on a site of Al", "symbol": "W_Al", "level": "(-1/-2)", "series": ["Capture at the levels of W_Al in α-Al₂O₃", "Capture at the (-1/-2) level of W_Al in α-Al₂O₃, alone and with a neighbouring defect", "Capture at the (-1/-2) level of defects on a site of Al in α-Al₂O₃", "Capture at the (-1/-2) level of W on a cation's site, in several hosts"], "method": "Every value is calculated by DFT, and not measured, in our plane-wave PAW DFT code. Each is under its method's name: the screened hybrid HSE06; DD-r²SCAN, which is r²SCAN with a share of 1/ε∞ = 0.322 of unscreened exact exchange; the middle-range hybrid HISS; or plain r²SCAN, whose gap is too narrow. The cell has 190 sites, on r²SCAN's lattice, with one mean-value k-point and smooth cutoffs centred on 510 eV (HSE06 and HISS) and 540 eV (DD-r²SCAN and r²SCAN). Each charge's start came from a search of many sites, shapes and spins in r²SCAN and HSE06. HSE06 relaxed those starts. To find two states that a downhill path joins, one charge's structure is then given the other charge and relaxed. Each method relaxed both states at those spins, and followed each along the line through the minima, with closed shells kept unpolarised. Lower electronic states were searched for at both minima's structures, and not at the other points. The points take a looser SCF tolerance than the default, which moved a test's energy by under 0.2 meV. Where the carrier leaves its orbital on the defect, the difference of the two curves is extended as a straight line. Levels have Kumagai and Oba's correction (Phys. Rev. B 89, 195205), and count from that method's own band edges. The ions beyond the cell are added, as a second vibration that a point charge displaces, to the relaxation energies, Huang–Rhys factors, light, barriers and cross-sections. Cross-sections follow Alkauskas, Yan and Van de Walle (Phys. Rev. B 90, 075202), on each method's anharmonic curves. All take HSE06's electron–phonon coupling with the bands within 26 meV of the edge, uncorrected for the cell's charge, and a point charge's Sommerfeld factor at HSE06's harmonic mean mass. That analysis is by our own code. There is no spin–orbit coupling, dispersion term, vibrational entropy or narrowing of the gap by vibrations.", "lab_check": {"result": "This kind missed most of the marks that were set before it was compared with measurements. Only its levels passed. The figures are HSE06's, mostly for Si, Ge and GaN, and no gate oxide or silicon nitride was checked.", "levels": "Passed in HSE06 and DD-r²SCAN, and missed in the other two. 55 of 57 were found, and missed by 0.13 eV on average (10% of the gap), and by up to 0.67. DD-r²SCAN's missed by 0.13, HISS's by 0.18 and r²SCAN's by 0.28. Differences within a host missed by 0.14 eV, which is 90% of their mean size, though those over 0.2 eV had the right sign in 93% of pairs. The only three in oxides (Ga₂O₃ and ZnO) were all about 0.4 eV too shallow (34 to 71% of their depth). HSE06's gaps of GaN and AlN are 8% too narrow, and the other hybrids' 5 to 16% too wide. Oxides' gaps may be further off.", "relaxation_energies": "Missed. 20 were too large by 0.17 eV on average (53% of the measured mean), as an offset and not a factor, and the other hybrids' were larger still. In GaN about 0.07 eV of that comes from how the measured ones are defined. Changes within a host were good to 28%, and those over 0.1 eV had the right sign in 96% of pairs. Ten phonon energies were 37% too low, largely as they leave out the ions beyond the cell.", "light": "Missed. All 16 energies were too low, by 0.45 eV on average (17%; DD-r²SCAN's missed by 12% and HISS's by 11%) and by up to 1.3 in ZnO, though changes over 0.2 eV within a host all had the right sign. Ten widths in GaN were within 11% on average, but their order was unreliable.", "cross_sections": "Missed badly. 30 of 44 got a value. The 16 that release under three times their relaxation energy were off by a median factor of 10, and by up to 10⁵. The other 14 were off by a median factor of about 6,000, and by up to 10¹⁰ or more, nearly all too low, as were all 7 at attractive centres.", "barriers": "Missed. The cross-sections' own had a value for only 11, which missed by 0.02 eV on average, or as much as their size. Of the 16 classical barriers on the curves, 8 were under 0.1 eV, and the rest were 0.12 to 2.3 eV. So a high barrier or a small cross-section here doesn't show that the real capture is slow."}, "known_error": "A random sample, of 69 levels of 25 defects, was repeated in HSE06 in a cell about twice as large, at one k-point. In gaps over 2 eV the levels moved by 0.3% of the gap on average, the relaxation energies by 1.5% of their mean and the barriers by 5% of theirs. In narrower gaps those were 1.3%, 7% and 27%, the last mostly in a few cases. Cross-sections typically moved under twofold, but at worst by over 10⁵ (in Ge). By the later, fuller set of those repeats, about one in nine distances between the minima, and one in seven Huang–Rhys factors, moved by 10% or more. Searching 26 crossings in all coordinates changed their barriers by about 20% of their mean, and lowered 5 by over 0.1 eV. In a small cell, VASP's HSE06 repeated 172 sums of the two relaxation energies to 0.3% of their mean in the wider gaps, and to 0.5% in the narrower. In one more it ended in another electronic state, and was 55% higher. A barrier that rests on an extended curve is rough. Searching 47 defects again, with three times the random moves, found a state that was over 0.1 eV lower at 5 of their 154 stable charges (3%), all in oxides.", "definitions": "Q is the mass-weighted distance along the straight line from the higher charge's minimum (x = 0) to the lower's (x = 1). A charge's relaxation energy is its energy at the other's structure above its own minimum. Its phonon energy is from the cell's curvature along Q about that minimum, and its Huang–Rhys factor counts the phonons in its relaxation. A barrier on the curves is the least classical energy at which the two states meet, with the carrier at its band's edge. Tunnelling or a crossing off the line can make a real activation energy far lower, and a repulsive centre's field adds to it. Marcus's is (released − λ)²/4λ, for the mean relaxation energy λ, where the two are within twofold. A capture is inverted if it releases more than the final charge's relaxation energy. Light's energies are vertical ones, between the level and that band's edge. They're given where they lie in the gap and both charges keep the carrier on the defect, and don't show that it glows. A width is at half height, for a Gaussian. It takes one vibration along the line for all those in the cell, and so is narrower than they would give wherever soft and stiff ones both take part. A cross-section is for direct capture by many phonons alone, into one final structure, and is the coefficient over √(3kT/m), with the density-of-states mass. It leaves out capture through excited or hydrogen-like states, other vibrations, Auger capture and light, so a real one can be far larger. The carrier is taken to be in its band, though many oxides trap holes by themselves. A host's atom between the sites, with an empty site beside it, has sometimes just swung aside by about 1 Å, with its bonds whole. A small v is a vacancy.", "notes_with_values_in_HSE06_unless_they_name_another_method": ["Some of these results are doubtful; see the notes after them."], "band_gap_eV": {"HSE06": 8.11, "DD-r²SCAN": 10.15, "HISS": 9.45, "r²SCAN": 7.15}, "level_above_valence_band_eV": {"HSE06": 8.06, "DD-r²SCAN": 9.41, "HISS": 9.01, "r²SCAN": 7.21}, "distance_between_the_minima_u½Å": {"HSE06": 5.67, "DD-r²SCAN": 5.77, "HISS": 5.81, "r²SCAN": 5.66}, "longest_move_of_an_atom_Å": {"HSE06": 0.54, "DD-r²SCAN": 0.53, "HISS": 0.53, "r²SCAN": 0.55}, "part_of_each_relaxation_energy_from_ions_beyond_the_cell_eV": 0.39, "states": [{"charge": -1, "net_spin_μB": 2, "structure_in_HSE06": "One W lies on a 6-fold site of Al, with 6 O at 2.11 to 2.12 Å and 1 Al at 2.49 Å.", "relaxation_energy_eV": {"HSE06": 2.58, "DD-r²SCAN": 2.76, "HISS": 2.79, "r²SCAN": 2.52}, "phonon_energy_meV": {"HSE06": 34, "DD-r²SCAN": 34, "HISS": 34, "r²SCAN": 34}, "Huang_Rhys_factor": {"HSE06": 69.0, "DD-r²SCAN": 74.0, "HISS": 75.0, "r²SCAN": 67.0}}, {"charge": -2, "net_spin_μB": 1, "structure_in_HSE06": "One W lies 0.38 Å from a 6-fold site of Al, with 6 O at 2.08 to 2.24 Å and 3 Al at 2.43 to 2.69 Å.", "relaxation_is_a_rough_one_from_an_extended_curve_in": "r²SCAN", "relaxation_energy_eV": {"HSE06": 1.09, "DD-r²SCAN": 1.07, "HISS": 1.05, "r²SCAN": 1.51}, "phonon_energy_meV": {"HSE06": 30, "DD-r²SCAN": 29, "HISS": 30, "r²SCAN": 31}, "Huang_Rhys_factor": {"HSE06": 27.0, "DD-r²SCAN": 27.0, "HISS": 26.0, "r²SCAN": 40.0}}], "electron_capture": {"reaction": "W_Al(-1) + e⁻ → W_Al(-2)", "centre": "repulsive", "energy_released_eV": {"HSE06": 0.06, "DD-r²SCAN": 0.74, "HISS": 0.44, "r²SCAN": -0.05}, "barrier_rests_on_an_extended_curve_in": "r²SCAN", "barrier_on_the_curves_eV": {"DD-r²SCAN": 0.06}, "Marcus's_barrier_eV": {"r²SCAN": 0.53}, "absorbed_light_that_frees_the_carrier_eV": {"HSE06": 2.64, "DD-r²SCAN": 3.5, "HISS": 3.22, "r²SCAN": 2.46}, "direct_multiphonon_cross_section_at_300_K_cm²": {"HSE06": "under 1e-24", "DD-r²SCAN": 1.2e-17, "HISS": 6.3e-20, "r²SCAN": "under 1e-24"}, "in_HSE06": {"coupling_eV_per_u½Å": 0.008, "coupling_taken_at": "W_Al(-2)", "Sommerfeld_factor_at_300_K": 0.011}}, "hole_capture": {"reaction": "W_Al(-2) + h⁺ → W_Al(-1)", "centre": "attractive", "energy_released_eV": {"HSE06": 8.06, "DD-r²SCAN": 9.41, "HISS": 9.01, "r²SCAN": 7.21}, "barrier_rests_on_an_extended_curve_in": "HSE06, DD-r²SCAN, HISS and r²SCAN", "barrier_on_the_curves_eV": {"HSE06": "over 2.5", "DD-r²SCAN": "over 2.5", "HISS": "over 2.5", "r²SCAN": "over 2.5"}, "Marcus's_barrier_eV": {"r²SCAN": "over 2.5"}, "emitted_light_eV": {"HSE06": 5.47, "DD-r²SCAN": 6.65, "HISS": 6.22, "r²SCAN": 4.69}, "its_width_at_0_K_eV": {"HSE06": 0.62, "DD-r²SCAN": 0.65, "HISS": 0.65}, "doubts_on_the_cross_section": "In HSE06 the capture releases over three times its relaxation energy, where one vibration gives far too little, and other routes usually take over. The coupling is that of one of several orbitals of nearly the same energy, so the carrier's own may differ. An attractive centre often captures much faster through its hydrogen-like states.", "direct_multiphonon_cross_section_at_300_K_cm²": {"HSE06": "under 1e-24", "DD-r²SCAN": "under 1e-24", "HISS": "under 1e-24", "r²SCAN": "under 1e-24"}, "in_HSE06": {"coupling_eV_per_u½Å": 0.03, "coupling_taken_at": "W_Al(-1)", "Sommerfeld_factor_at_300_K": 31.0}}, "agreement_between_methods": {"the_level_lies": {"in the gap's upper half": "HSE06, DD-r²SCAN and HISS", "outside the gap": "r²SCAN"}, "the_lower_barrier_on_the_curves_is": {"the electron's": "HSE06, DD-r²SCAN, HISS and r²SCAN"}, "the_electron's_capture_is": {"not inverted": "HSE06, DD-r²SCAN, HISS and r²SCAN"}, "the_hole's_capture_is": {"inverted": "HSE06, DD-r²SCAN, HISS and r²SCAN"}, "range_of_λ_among_the_hybrids_as_percent_of_its_mean": 4}, "atoms_in_HSE06": {"orbital_that_takes_the_carrier": "By Löwdin's projections at x = 0.4 and one k-point, which can make like atoms differ, it has 78% on W1 (mostly d), and 1% on the half of the atoms that is furthest from the defect.", "bonds_and_near_distances_that_change_most_Å_from_-1_to_-2": ["O9–Al3 1.938 → 2.468", "O4–Al1 2.083 → 2.531", "Al3–O8 1.993 → 2.434", "O2–W1 2.110 → 2.241", "Al1–O6 2.083 → 2.187", "Al2–O7 1.971 → 1.869"], "columns": "atom | place at x = 0, in Å from the defect's middle | move to x = 1, in Å | moments at x = 0 and 1, in μB | Bader charges likewise", "nearest_atoms": ["W1 | 0.00 0.00 0.00 | -0.01 -0.18 -0.19 | 1.51 0.80 | 1.37 0.71", "O1 | 1.84 -0.14 1.02 | -0.02 -0.01 -0.05 | 0.05 0.02 | -1.66 -1.66", "O2 | -0.81 1.66 1.02 | 0.02 -0.10 -0.02 | 0.05 0.01 | -1.66 -1.66", "O3 | -1.04 -1.53 1.02 | -0.05 0.04 0.09 | 0.05 0.03 | -1.66 -1.68", "O4 | -1.69 -0.04 -1.27 | -0.19 0.20 0.27 | 0.04 0.03 | -1.65 -1.62", "O5 | 0.81 1.49 -1.27 | 0.03 -0.05 -0.02 | 0.04 0.03 | -1.65 -1.65", "O6 | 0.88 -1.45 -1.27 | 0.42 0.12 -0.15 | 0.04 0.02 | -1.65 -1.64", "Al1 | 0.00 0.00 -2.49 | 0.07 0.04 -0.12 | 0.01 -0.01 | 2.56 2.49", "Al2 | 2.42 -1.40 -0.33 | 0.17 0.03 0.03 | 0.02 0.01 | 2.59 2.58", "Al3 | 0.00 -2.80 -2.04 | -0.07 0.37 0.39 | 0.01 -0.01 | 2.59 2.51", "O7 | 3.90 -1.41 0.98 | 0.05 0.03 0.01 | 0.00 0.00 | -1.72 -1.73", "O8 | 1.47 -2.79 -3.40 | 0.06 0.01 -0.07 | 0.00 0.00 | -1.72 -1.71", "O9 | -0.74 -4.02 -3.35 | -0.03 -0.02 -0.04 | 0.00 0.00 | -1.73 -1.71"]}, "curves_in_HSE06": {"columns": "x | Q in u½Å | the cell's energy in eV above its own minimum, of W_Al(-1) | of W_Al(-2). Brackets mark a point that the curve leaves out, as one charge's electrons are changing their state there or before it, and a dash one that wasn't obtained.", "points": ["-0.65 | -3.68 | 2.632 | –", "-0.50 | -2.82 | 1.428 | –", "-0.34 | -1.95 | 0.627 | –", "-0.20 | -1.13 | 0.194 | (0.974)", "0.00 | 0.00 | 0.000 | 0.690", "0.20 | 1.13 | 0.151 | 0.574", "0.40 | 2.27 | 0.522 | 0.483", "0.60 | 3.40 | 1.005 | 0.312", "0.80 | 4.54 | 1.550 | 0.106", "1.00 | 5.67 | 2.186 | 0.000", "1.25 | 7.07 | 3.278 | 0.270", "1.36 | 7.70 | 3.982 | 0.625", "1.51 | 8.56 | (5.253) | 1.435", "1.65 | 9.37 | – | 2.642"]}, "host_crystal": {"primitive_cell_Å": ["-4.7596 0.0000 0.0000", "2.3798 -4.1219 0.0000", "-2.3798 1.3740 4.3321"], "supercell_matrix": [[-2, -3, -1], [0, 2, -1], [3, 0, -1]], "nearest_image_Å": 12.7, "means_over_directions_in_r²SCAN": {"optical_permittivity": 3.1, "static_permittivity": 10.1, "mean_longitudinal_optical_phonon_meV": 108}, "masses_of_one_band_and_valley_in_HSE06": {"electron": {"density_of_states": 0.38, "harmonic_mean": 0.38}, "hole": {"density_of_states": 2.1, "harmonic_mean": 0.9}}}, "notes_on_the_results": {"notes_with_values_in_HSE06_unless_they_name_another_method": ["W_Al(-2) is never the lowest charge (a negative U), by at least 0.43 eV: -1 and -4 are equal at 7.63 eV from the valence band's edge.", "In r²SCAN the level lies outside the gap, so one of the two charges would give up its carrier to a band.", "In r²SCAN the carrier changes its orbital on the defect between the minima. The curves keep to one orbital, so barriers beyond that change are less sure."]}, "run_times": ["HSE06 relaxation and search for lower electronic states in our DFT code, 3 runs (190 atoms): 22 to 37 s each on one H100.", "HSE06 in our DFT code: both charges' relaxations, the points of both curves, and the searches for lower electronic states (190 atoms): 222 s on one H100.", "HSE06 relaxation of the perfect supercell, and band edges in the primitive cell, in our DFT code (190 atoms): 22 s on one H200.", "HSE06 electron–phonon couplings with the band edges in our DFT code (190 atoms): 135 s on one H100.", "DD-r²SCAN in our DFT code: both charges' relaxations, the points of both curves, and the searches for lower electronic states (190 atoms): 334 s on one H100.", "DD-r²SCAN relaxation of the perfect supercell, and band edges in the primitive cell, in our DFT code (190 atoms): 14 s on one H200.", "HISS in our DFT code: both charges' relaxations, the points of both curves, and the searches for lower electronic states (190 atoms): 319 s on one H100.", "HISS relaxation of the perfect supercell, and band edges in the primitive cell, in our DFT code (190 atoms): 28 s on one H200.", "r²SCAN in our DFT code: both charges' relaxations, the points of both curves, and the searches for lower electronic states (190 atoms): 1,101 s on 32 vCPUs (AMD EPYC 9755).", "r²SCAN relaxation of the perfect supercell, and band edges in the primitive cell, in our DFT code (190 atoms): 12 s on 32 vCPUs (AMD EPYC)."]}